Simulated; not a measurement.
{"formula": "Rb2PO3", "space_group": "C2/m", "property": "band gap", "method": {"name": "HSE06, without phonons or spin–orbit coupling, but for the values that name the coupling", "program": "dft", "known_error": "In our tests on crystals other than halides to which it gave 4 to 6 eV, HSE06 missed 14 measured band gaps by 0.4 eV on average, nearly always too narrow, and 28 edges of absorption by as much, either way."}, "notes": ["HSE06's band edges were sought on its k-mesh, at points where the ground state's bands lie at or near their edges, and where its own levels pointed to a narrower gap. So a place that symmetry doesn't fix is usually taken from those bands, and is only rough.", "Coordinates of k are in the reciprocal axes of the conventional cell."], "structure": {"cell": {"a": 6.657, "b": 10.347, "c": 7.488, "beta": 111.26}, "sites": [["Rb", "4g", 0, 0.16, 0], ["Rb", "4h", 0, 0.2955, 0.5], ["P", "4i", 0.4332, 0, 0.8411], ["O", "4i", 0.3707, 0, 0.2221], ["O", "8j", 0.2022, 0.3761, 0.223]], "relaxed_in": "r²SCAN", "starting_structure": "a calculated one, made by putting other elements into a structure from the Materials Project or the Crystallography Open Database and relaxing it with the learned potential PET-OMat"}, "values": {"band_gap_eV": 5.4, "gap_type": "indirect", "valence_top_at": "near k = (0.33, 0, −0.6)", "conduction_bottom_at": "Γ", "least_direct_gap_eV": 5.7, "least_direct_gap_at": "near k = (0, 0, 0.33)", "band_gap_with_spin_orbit_eV": 5.4}, "ground_state": {"method": "r²SCAN", "program": "dft", "energy_above_hull_meV_per_atom": 39, "band_gap_eV": 4.57, "magnetic_order": "none"}, "notes_on_the_results": {"notes": ["Spin–orbit coupling doesn't change the gap in r²SCAN on this structure, and so is taken not to change HSE06's."]}, "run_times": {"this_property": ["HSE06 single point with band energies (12 atoms, 3×3×3 k-mesh, bands at 7 k-points): 12 s on 16 vCPUs (Intel Xeon).", "r²SCAN+SOC single point with band energies (12 atoms, 45 k-points, with a search for the band edges over many further k-points): 22 s on 16 vCPUs (Intel Xeon).", "Together these used 9.1 vCPU-minutes.", "Of these, the runs added for a study of the band edges with spin–orbit coupling (methods run: r²SCAN+SOC) used 5.9 vCPU-minutes.", "A calculation may also rest on runs that weren't added for it."]}}